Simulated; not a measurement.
{"formula": "CoRuF6", "space_group": "R-3", "property": "refractive index and optical absorption", "method": {"name": "r²SCAN+U by independent particles, moved to HSE06's gap, without excitons, local fields, phonons or spin–orbit coupling", "program": "dft", "known_error": "We have no test on magnets, and in our tests on 54 other crystals with direct gaps over 1.2 eV, it missed the refractive index measured below the gap by 3% on average."}, "notes": ["The onsets share the error of HSE06's gap. In our tests on 44 magnetic insulators of 3d metals, HSE06 missed the measured gap, mostly an edge of absorption, by 0.7 eV on average, and was usually too wide.", "The remaining notes are on the crystal's structure and ground state.", "r²SCAN+U can choose the wrong magnetic order, or give one to a crystal that really has none."], "caution": "Some of these results are doubtful; see the notes after them.", "structure": {"cell": {"a": 5.019, "c": 13.707}, "sites": [["Co", "3a", 0, 0, 0], ["Ru", "3b", 0, 0, 0.5], ["F", "18f", 0.0125, 0.3645, 0.2487]], "relaxed_in": "r²SCAN+U (U = 2.3 eV on Co)", "starting_structure": "a calculated one, made by putting other elements into a structure from the Materials Project or the Crystallography Open Database and relaxing it with the learned potential PET-OMat"}, "values": {"refractive_index_at_long_wavelengths": 1.73, "electronic_permittivity": 3.01, "refractive_index_at_589_nm": 1.79, "refractive_index_at_589_nm_by_polarisation": {"across c": 1.79, "along c": 1.81}, "birefringence_at_long_wavelengths": 0.034, "birefringence_at_589_nm": 0.04, "abbe_number": null, "onset_of_direct_absorption_at_1_per_μm_eV": 2.42, "onset_above_band_gap_eV": 0.03, "onset_of_direct_absorption_at_10_per_μm_eV": 3.49, "direct_absorption_at_589_nm_per_μm": 0, "efficiency_of_an_ideal_solar_cell_0.5_μm_thick_by_direct_absorption_percent": 6.4}, "ground_state": {"method": "r²SCAN+U", "program": "dft", "energy_above_hull_meV_per_atom": 0, "magnetic_order": "antiferromagnetic"}, "notes_on_the_results": {"notes": ["Every transition is moved up by 1.73 eV, which makes the least direct gap 2.42 eV, as in HSE06. The band gap in HSE06 is 2.39 eV, and without phonons nothing is absorbed between the two.", "The transition across r²SCAN+U's least direct gap is forbidden or nearly so: its Kane energy 2|p|²/m is under 0.01 eV. No transition at that point up to 3.0 eV higher has a mean Kane energy of 1 eV.", "Some polarisation reaches 1 per μm at 2.42 eV, and at 2.51 eV all of them do, a spread of 0.09 eV. By axis, it is first reached at 2.42 eV across c and 2.43 eV along c.", "Up to 9 eV, the mean ε₂, smoothed, has peaks of 0.74 at 3.5 eV, 1.3 at 4.7 eV, 1.5 at 5.3 eV and 3.6 at 6.4 eV.", "The mean index doesn't rise from 656 nm to 486, where it is 1.78 and 1.75, so it has no Abbe number.", "Sunlight (AM1.5G) offers 7.6 mA/cm² above the band gap of 2.39 eV, of which a film 500 nm thick on a mirror, with no reflection at its front, absorbs 3.4. With only the radiative loss of a perfect absorber with that gap, a film's efficiency would be 6.4%. That is as uncertain as the absorption near the edge.", "The shift exceeds the gap that it corrects, so the strength of the absorption near the edge is uncertain. Where that absorption is strong, the index is uncertain too, even at long wavelengths. In a magnet one shift for all transitions is crude, and those within an ion's own shell, which colour many such crystals, are missing. Its magnetic order, with its orbitals, has less symmetry than the given structure, and so adds to any difference between polarisations. Domains, or warmth, would average that part out.", "The order of its spins splits polarisations that the given structure makes alike, so the spread of the onsets is unsure, and the birefringence may owe something to that order.", "The remaining notes are on the crystal's structure and ground state.", "In its magnetic order, a distortion strains the crystal by up to 0.5% and shifts atoms by up to 0.03 Å, which is averaged out in the structure that is given.", "The crystal has moments on Ru, which has no U, and in our tests on such compounds the gap in r²SCAN+U was typically a third of HSE06's.", "The ground state leaves out spin–orbit coupling, which is strong on Ru, and can change or remove the moments, and with them the order and any gap."]}, "run_times": {"this_property": ["HSE06 single point (16 atoms, 32 k-points, spin-polarised): 9.8 min on 16 vCPUs (AMD EPYC).", "r²SCAN+U single point with independent-particle optics, 2 runs (16 atoms, 256 k-points, spin-polarised): 1.7 min (1 k-point for the optics, 41 empty bands) and 36 min (65 empty bands) on 16 vCPUs (AMD EPYC).", "Together these used 13 vCPU-hours."]}}